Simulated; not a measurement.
{"formula": "Rh2AuZn3", "space_group": "P4/mmm", "property": "plasma frequency and Fermi velocity", "method": {"name": "r²SCAN", "program": "The DFT code and BoltzTraP2 26.3.1", "known_error": "In our tests on 28 metals, its plasma frequencies missed the measured ones by 13% in the median and were mostly too high, most of all in the magnets Fe and FeSn, at 1.7 and 2.6 times the measured."}, "notes": ["BoltzTraP2 interpolated the bands from 234 irreducible k-points. The sums over the Fermi surface are at 300 K, without spin–orbit coupling. The plasma frequency is Drude's, unscreened. All electrons are taken to have one mean free path λ, which isn't calculated. Correlations that make electrons heavier are left out."], "structure": {"cell": {"a": 3.081, "c": 8.855}, "sites": [["Rh", "2g", 0, 0, 0.3356], ["Au", "1a", 0, 0, 0], ["Zn", "1d", 0.5, 0.5, 0.5], ["Zn", "2h", 0.5, 0.5, 0.1843]], "relaxed_in": "r²SCAN", "starting_structure": "a calculated one from the Alexandria database"}, "values": {"plasma_frequency_eV": 5.33, "rms_fermi_velocity_1e5_m_per_s": 7.8, "resistivity_times_mean_free_path_1e-16_ohm_m2": 14.1, "lowest_plasma_frequency_eV": 4.69, "highest_plasma_frequency_eV": 5.63, "resistivity_times_mean_free_path_along_best_axis_1e-16_ohm_m2": 12.3, "resistivity_times_mean_free_path_along_worst_axis_1e-16_ohm_m2": 19.9}, "ground_state": {"method": "r²SCAN", "program": "dft", "energy_above_hull_meV_per_atom": 21, "magnetic_order": "none"}, "notes_on_the_results": {"notes": ["The plasma frequency is 5.63 eV in the ab plane and 4.69 along c, with a root mean square of 5.33. On their own k-mesh, these sums have 0.25 states per eV and atom at the Fermi level.", "The resistivity times λ is 12.3 × 10⁻¹⁶ Ω m² in the ab plane and 19.9 along c, with a harmonic mean of 14.1.", "The remaining notes are on the crystal's structure and ground state.", "The crystal lies 21 meV per atom above another structure of this formula, one built by analogy with a form of Rh₂AgZn₃, in space group Cmmm."]}, "run_times": {"this_property": ["r²SCAN single point with band energies, 3 runs (6 atoms, 486 k-points): from 16 s (bands at 98 k-points) to 21 s (bands at 320 k-points) on 4 vCPUs (Intel Xeon), summing to 54 s.", "BoltzTraP2, band interpolation and Boltzmann transport, 2 runs (6 atoms): 13 s (7 bands, 98 irreducible k-points) and 15 s (8 bands, 234 irreducible k-points) on 4 vCPUs (AMD EPYC).", "Together these used 5.5 vCPU-minutes."]}}